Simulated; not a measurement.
{"formula": "TlMgUCl6", "space_group": "P-31c", "property": "magnetic ground state among collinear orders", "method": {"name": "r²SCAN+U (U = 1 eV on uranium)", "program": "dft", "known_error": "On oxides and halides of Ce and uranium we have tested it on only two measured magnets, which are too few to give its error."}, "notes": ["The moments are spins alone, and a site's is that within a sphere whose radius is about 0.4 of its atom's shortest bond.", "The values with spin–orbit coupling rest on a further run, with no atom moved and the spins started along c. All the others leave it out. A small change in an actinide's spin doesn't show that the coupling matters little.", "The moments on uranium are the spins alone, without the orbital moment, which opposes the spin and is usually as large or larger. The real moments on uranium, and their order, may be quite different, or they may vanish.", "In our tests on UO₂, CeO₂ and CeF₃, the gap in r²SCAN+U was about 1 to 3 eV too narrow (against the measured gaps in Chen and Kaltsoyannis, J. Phys. Chem. C 126, 11426, 2022; Lukens et al., Chemical Science, 2023; and Itoh et al., Journal of Luminescence, 2009).", "With spin–orbit coupling a gap in r²SCAN+U is usually too narrow, so it needn't be nearer the real one than the gap without."], "caution": "Some of these results are doubtful; see the notes after them.", "structure": {"cell": {"a": 6.947, "c": 13.617}, "sites": [["Tl", "2b", 0, 0, 0], ["Mg", "2c", "1/3", "2/3", 0.25], ["U", "2d", "2/3", "1/3", 0.25], ["Cl", "12i", 0.0276, 0.3844, 0.1415]], "relaxed_in": "r²SCAN+U (U = 1 eV on uranium)", "starting_structure": "a calculated one from the Alexandria database"}, "values": {"magnetic_order": "ferromagnetic", "kind_of_order_is_decided_in_this_method": false, "net_moment_μB_per_formula_unit": 3.0, "magnetisation_T": 0.12, "site_moments_μB": {"U": 2.72}, "with_spin_orbit": {"sizes_of_spin_moments_μB": {"U": 2.61}, "net_spin_moment_μB_per_formula_unit": 2.9}, "without_it_on_the_same_k_points": {"sizes_of_spin_moments_μB": {"U": 2.72}, "net_spin_moment_μB_per_formula_unit": 3.0}, "list_of_orders": [{"order": "parallel spins", "energy_meV_per_magnetic_atom": 0}, {"order": "spins opposed in none of the U–U pairs at 6.95 Å and half at 7.90 Å", "energy_meV_per_magnetic_atom": 0.0}, {"order": "spins opposed in none of the U–U pairs at 6.95 Å and all at 7.90 Å", "energy_meV_per_magnetic_atom": 0.0}, {"order": "spins opposed in 2/3 of the U–U pairs at 6.95 Å and 2/3 at 7.90 Å", "energy_meV_per_magnetic_atom": 0.1}]}, "ground_state": {"method": "r²SCAN+U", "program": "dft", "energy_above_hull_meV_per_atom": 49}, "notes_on_the_results": {"notes": ["By their coarse meshes of k-points, the list's energies can be several meV off.", "The lowest orders that were compared lie within 1 meV per magnetic atom of each other, so in this method the crystal would order only below about 10 K, if at all, unless other pairs of spins couple more strongly.", "The magnetic order is undecided, since the lowest states are too close to rank with confidence. One of them has opposed spins and no net moment, and the values are for another.", "This is the lowest state found from seven collinear starts. The list's distances and energies, per U, are from rougher runs with fewer k-points, on the structure relaxed from parallel spins. In the rougher runs, an opposed order at +0.1 meV per U has a gap in r²SCAN+U that is 0.09 eV wider than parallel spins'. The list leaves out further states, from +0.1 up.", "The electrons with a U may settle in several states, and this is the lowest that a search found in this cell. A run that starts from free atoms' orbitals, with high parallel spins, ends instead in a metal. That lies 84 meV per atom above the lowest state that a search of the orbitals finds, with both on a starting guess that a learned potential had relaxed and DFT hadn't."]}}